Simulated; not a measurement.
{"formula": "Ti2RuAl", "space_group": "P4/mmm", "property": "relaxed structure and formation energy", "method": {"name": "r²SCAN", "program": "dft", "known_error": "On alloys and other crystals with few anions or none in our tests, it missed measured formation enthalpies by 0.05 eV per atom and volumes by 1.5% on average. Its competing phases and elements may have used any of our builds. Put on one zero, their energies agreed within 0.13 meV per atom in nine of ten, but about one magnetic run in fifty ended in another state."}, "notes": ["A learned potential took the relaxation's first steps, and DFT finished it. No distortion of lower symmetry was looked for, except any that an order of spins or orbitals brings, so the crystal may be unstable against one.", "The hull is built from a list of measured and predicted phases of these elements, in the same method. Most of those were relaxed by a learned potential and then loosely by DFT, which in a few left the potential's cell as it was.", "In our tests the cohesive energies of 22 transition metals missed by 0.4 eV per atom on average, and a compound carries its elements' errors in proportion.", "The states at the Fermi level are averaged over about 0.1 eV.", "The formation energy is relative to ω-Ti (lower in r²SCAN than its usual form), hcp Ru and fcc Al."], "caution": "Some of these results are doubtful; see the notes after them.", "values": {"formation_energy_eV_per_atom": -0.55, "energy_above_hull_meV_per_atom": 92, "cohesive_energy_eV_per_atom": 5.36, "band_gap_eV": 0.0, "states_at_fermi_level_per_eV_per_atom": 0.69, "unenhanced_sommerfeld_coefficient_mJ_per_K2_per_mol_of_atoms": 1.62, "density_g_per_cm3": 6.14, "volume_Å3_per_atom": 15.14, "magnetic_order": "antiferromagnetic", "kind_of_order_is_decided_in_this_method": false, "net_moment_μB_per_formula_unit": 0.0, "dimensions_of_bonding": 3, "is_polar": false, "nearest_neighbours_Å": {"Ti–Ru": 2.66, "Ti–Al": 2.74}, "neighbours": {"Ti": "4 Ru at 2.66 Å, 4 Al at 2.74 Å and 6 Ti (1 at 2.92, 4 at 3.14 and 1 at 3.23 Å)", "Ru": "8 Ti at 2.66 Å, 2 Al at 3.07 Å and 4 Ru at 3.14 Å", "Al": "8 Ti at 2.74 Å, 2 Ru at 3.07 Å and 4 Al at 3.14 Å"}, "lowest_mixture_of_other_formulas": [{"formula": "TiAl", "space_group": "P4/mmm", "share_of_atoms": 0.5, "formation_energy_eV_per_atom": -0.444, "structure_is_from": "the Materials Project"}, {"formula": "TiRu", "space_group": "Pm-3m", "share_of_atoms": 0.5, "formation_energy_eV_per_atom": -0.839, "structure_is_from": "the Materials Project"}], "energy_above_that_mixture_meV_per_atom": 92}, "structure": {"cell": {"a": 3.14, "c": 6.144}, "sites": [["Ti", "2g", 0, 0, 0.2375], ["Ru", "1c", 0.5, 0.5, 0], ["Al", "1d", 0.5, 0.5, 0.5]], "relaxed_in": "r²SCAN", "before_relaxation": {"source": "a calculated one from the Alexandria database", "space_group": "P4/mmm", "cell": {"a": 3.162, "c": 6.145}, "sites": [["Ti", "2g", 0, 0, 0.2368], ["Ru", "1c", 0.5, 0.5, 0], ["Al", "1d", 0.5, 0.5, 0.5]]}}, "notes_on_the_results": {"notes": ["Another structure of this formula, one built by analogy with a form of Ti₂TcAl, in space group Fm-3m, lies 64 meV per atom above the crystal.", "The magnetic order is undecided, since the lowest states are too close to rank with confidence. Only some starts reach its moments, and DFT often gives such a metal moments that the real one lacks, so this one's may not be real."]}, "run_times": {"relaxation_and_ground_state": ["The learned potential PET-MAD, first guess at the structure, which DFT may not use (4 atoms): 12 s on 4 vCPUs (AMD EPYC).", "r²SCAN single point, 15 runs: from 5 s (4 atoms, 512 k-points, light settings) to 36 s (8 atoms, 256 k-points, spin-polarised, light settings) on 4 vCPUs (Intel Xeon), summing to 6.3 min.", "r²SCAN single point (8 atoms, 1,734 k-points, spin-polarised): 31 s on 16 vCPUs (Intel Xeon).", "r²SCAN relaxation (4 atoms, 576 k-points, spin-polarised, 5 steps): 21 s on 4 vCPUs (Intel Xeon).", "r²SCAN relaxation, 5 runs: from 7 s (4 atoms, 3,468 k-points, 5 steps) to 38 s (8 atoms, 1,734 k-points, spin-polarised, 4 steps) on 16 vCPUs, summing to 1.7 min.", "r²SCAN single point with band energies (8 atoms, 1,734 k-points, bands at 198 k-points, spin-polarised): 30 s on 16 vCPUs (Intel Xeon).", "Together these used 71 vCPU-minutes."]}}